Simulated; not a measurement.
{"formula": "SrZr(AsO4)2", "space_group": "P-3m1", "property": "lattice thermal conductivity", "of": {"temperature_K": 300}, "method": {"name": "harmonic phonons by finite displacements in r²SCAN", "program": "Our DFT code for the forces and phonopy 4.13 for the interpolation, with our own scripts for the force constants and sums", "known_error": "In our tests of r²SCAN, 11 of 136 crystals with a measured structure had an imaginary mode, and in 7 crystals whose lowest mode was at 20i to 73i cm⁻¹, VASP's lay within 9 cm⁻¹ of it."}, "notes": ["The remaining notes are on the crystal's structure and ground state.", "The gap in r²SCAN is typically 20 to 30% too narrow, by our tests."], "caution": "Some of these results are doubtful; see the notes after them.", "structure": {"cell": {"a": 5.471, "c": 7.047}, "sites": [["Sr", "1a", 0, 0, 0], ["Zr", "1b", 0, 0, 0.5], ["As", "2d", "1/3", "2/3", 0.225], ["O", "2d", "1/3", "2/3", 0.9912], ["O", "6i", 0.1668, 0.8332, 0.3112]], "relaxed_in": "r²SCAN", "starting_structure": "a calculated one from the Alexandria database"}, "values": {"conductivity_W_per_m_K": null}, "ground_state": {"method": "r²SCAN", "program": "our DFT code", "energy_above_hull_meV_per_atom": 46, "magnetic_order": "none"}, "notes_on_the_results": {"notes": ["No conductivity was calculated, since the Boltzmann equation needs every phonon to be real.", "There are imaginary modes at 4 of the 4 wavevectors that were calculated. The lowest calculated mode is 89i cm⁻¹ at A. It has 57% of its kinetic energy on O and 41% on Sr, and moves the atoms mostly perpendicular to c. O moves furthest. So the crystal would distort at 0 K, unless zero-point motion prevents it. Heat can make such a structure stable, which harmonic phonons can't show.", "The remaining notes are on the crystal's structure and ground state.", "The crystal's relaxation began in space group P-3 with 12 atoms in the primitive cell, and ended within 0.03 Å of the higher symmetry of space group P-3m1."]}, "run_times": {"this_property": ["Our DFT code, r²SCAN single point, 13 runs (12 atoms, 72 k-points): 13 to 28 s each on 4 vCPUs (Intel Xeon), summing to 4.8 min.", "Our DFT code, r²SCAN single point, 29 runs (24 atoms, 36 k-points): 8 to 21 s each on 16 vCPUs (Intel Xeon), summing to 7.4 min.", "Our DFT code, r²SCAN DFPT permittivity and Born charges with their ground state (12 atoms, 72 k-points, further k-points of its own for the field's response): 24 s on 16 vCPUs (Intel Xeon).", "phonopy, phonon spectrum and thermal properties from given force constants (12 atoms): 4 s on 4 vCPUs (AMD EPYC).", "phonopy, phonon density of states from given force constants (12 atoms): 3 s on 4 vCPUs (AMD EPYC).", "Together these used 2.4 vCPU-hours."]}}